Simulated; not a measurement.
{"formula": "Ba2IrIn", "space_group": "Cm", "property": "Mössbauer parameters", "of": {"nucleus": "193Ir"}, "method": {"name": "r²SCAN+rVV10", "program": "dft", "known_error": "These runs use the DFT code's usual PAW data, as the ground state did."}, "notes": ["The hyperfine field rests on the calculated magnetic order, leaves out its orbital and dipolar parts, which can be as large, and isn't given as a value. It has hardly been tested at this nucleus, and may be several times off.", "Spin–orbit coupling is left out, which can move the gradients at and beside Ir and In. In our tests it moved some heavy elements' by next to nothing, and Bi's in Bi₂Se₃ by over half.", "The gradients are those of the magnetic state, whose order, uneven filling of the orbitals or slight distortion can give a site a gradient or an asymmetry that the structure's symmetry forbids.", "Where the asymmetry is near 1, the signs and Vzz's axis say little."], "caution": "The crystal's structure or ground state is in some doubt; see the notes after the results.", "values": {"sites": {"Ir": {"isomer_shift_mm_per_s": 1.12, "quadrupole_splitting_mm_per_s": -4.64, "Vzz_1e21_V_per_m2": -26.2, "asymmetry": 0.97, "Vzz_axis": "along a (towards a neighbouring In)", "contact_hyperfine_field_T": null}}}, "structure": {"cell": {"a": 8.835, "b": 4.236, "c": 8.8, "beta": 106.6}, "sites": [["Ba", "2a", 0, 0, 0], ["Ba", "2a", 0.1449, 0, 0.5115], ["Ir", "2a", 0.4673, 0, 0.2551], ["In", "2a", 0.7723, 0, 0.2559]], "relaxed_in": "r²SCAN+rVV10", "starting_structure": "a calculated one from the Alexandria database"}, "ground_state": {"method": "r²SCAN+rVV10", "program": "dft", "energy_above_hull_meV_per_atom": 127, "magnetic_order": "ferromagnetic", "kind_of_order_is_decided_in_this_method": false}, "notes_on_the_results": {"notes": ["The parameters are for atoms at rest. Velocities are for the γ ray of 73 keV. The splitting has the sign of eQVzz, for the ground level's tabulated quadrupole moment Q of +751 mb (Stone, IAEA, INDC(NDS)-0833, 2021).", "At Ir the calculation gives a contact hyperfine field of +2.8 T, counted as positive along the crystal's net spin moment.", "The isomer shift is against Ir metal, from the density at the nucleus by a straight line that is fitted to the measured shifts of 7 sites. So few sites make the known error itself unsure, and five of them are complex ions, which we calculated in salts of our own choice.", "The remaining notes are on the crystal's structure and ground state.", "The magnetic order is undecided, since no order with opposed spins was tried. DFT often gives a metal weak moments that the real one lacks, so this one's may not be real."]}, "run_times": {"this_property": ["r²SCAN+rVV10 single point with electric field gradients (4 atoms, 7,056 k-points, spin-polarised): 12 min on 16 vCPUs (Intel Xeon).", "r²SCAN+rVV10 single point with electric field gradients on a coarser k-mesh as a check (4 atoms, 2,560 k-points, spin-polarised): 2.5 min on 16 vCPUs (Intel Xeon).", "Together these used 3.9 vCPU-hours."]}}